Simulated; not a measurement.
{"formula": "TlBiP2S6", "space_group": "P2_1", "property": "large polarons", "method": {"name": "r²SCAN, by Fröhlich's model and Feynman's solution of it, from the band masses, the Born charges and the vibrations at Γ", "program": "dft", "known_error": "In our tests on six simple semiconductors and halides, the electrons' coupling lay within 20% of the value that follows from measurements in five (listed by Devreese, arXiv:cond-mat/0004497) and was half of it in CuCl (whose measured phonon we took from memory), and holes, edges of d or f bands and compounds of Pb, Bi or Po weren't tested."}, "notes": ["Spin–orbit coupling is left out. Where an edge is made of the levels of Tl or Bi, other than s levels, it can change that carrier's mass severalfold, and the other values change with the mass.", "Masses are in electron masses, at the polar phonons' energy from each band edge, and α is the Fröhlich coupling. The model leaves out short-range forces, which can trap a carrier whatever its α.", "Here k is in the reciprocal vectors of the cell that is given.", "The remaining notes are on the crystal's structure and ground state.", "Without spin–orbit coupling, the gap in r²SCAN of a compound of Pb, Bi or Po can be far wider than the real one, as it is in PbTe and Bi₂Te₃.", "With spin–orbit coupling a gap in r²SCAN is usually too narrow, so it needn't be nearer the real one than the gap without."], "structure": {"cell": {"a": 6.684, "b": 7.519, "c": 9.936, "beta": 91.58}, "sites": [["Tl", "2a", 0.1944, 0, 0.0021], ["Bi", "2a", 0.2924, 0.2601, 0.4838], ["P", "2a", 0.1895, 0.7151, 0.3272], ["P", "2a", 0.3004, 0.4904, 0.2006], ["S", "2a", 0.071, 0.3017, 0.7521], ["S", "2a", 0.0903, 0.3001, 0.2304], ["S", "2a", 0.1546, 0.601, 0.5143], ["S", "2a", 0.3309, 0.5732, 0.0143], ["S", "2a", 0.411, 0.9034, 0.328], ["S", "2a", 0.4473, 0.9111, 0.692]], "relaxed_in": "r²SCAN", "starting_structure": "a measured one from the Crystallography Open Database"}, "values": {"electron_frohlich_coupling": null, "electron_polaron_binding_meV": null, "electron_polaron_mass_m_e": null, "hole_frohlich_coupling": 3.9, "hole_polaron_binding_meV": 74, "hole_polaron_mass_m_e": 4.3, "mean_longitudinal_polar_phonon_meV": 18}, "ground_state": {"method": "r²SCAN", "program": "dft", "energy_above_hull_meV_per_atom": 0, "magnetic_order": "none"}, "notes_on_the_results": {"notes": ["ε∞ is 6.58 and ε₀ is 21.4, and 1/ε∞ − 1/ε₀, as a mean over directions, is 0.105. The longitudinal polar modes that screen most lie between 9 and 54 meV. One mean stands for them only roughly.", "Electrons, at a point near k = (0.33, 0, −0.5): the conductivity mass is 1.5, and α uses ⟨√m⟩² = 1.7. Summed over the polar modes, α is 4.05, and with a mean phonon of 18 meV the length √(ħ/2mω) is 11.1 Å. The polaron is bound by 76.5 meV, and its mass is 4.7. With the band's anisotropy, the coupling adds to the polaron's mass, to first order, as α = 4.81 would in a round band. By direction and band, the masses run from about 1.0 to 6.5 or more, so one mass stands for them only roughly. The band is no ellipsoid, and by a rough estimate its warping could change the polaron's mass by over a fifth. None of these numbers for the electrons counts as a value, since in r²SCAN another valley, or a flat stretch of the band, lies within 0.05 eV of their edge, and the model leaves that out.", "Holes, at the zone-boundary point k = (0.5, 0, 0): the conductivity mass is 1.4, and α uses ⟨√m⟩² = 1.6. Summed over the polar modes, α is 3.90, and with a mean phonon of 18 meV the length √(ħ/2mω) is 11.5 Å. The polaron is bound by 73.5 meV, and its mass is 4.3. With the band's anisotropy, the coupling adds to the polaron's mass, to first order, as α = 5.01 would in a round band. By direction and band, the masses run from about 0.58 to 4.0 or more, so one mass stands for them only roughly.", "Each band within 0.12 eV of an edge is calculated out to 0.4 Å⁻¹ from it, and interpolated smoothly between the calculated directions. The conductivity mass is from the carriers' mean squared speed in those bands, by Boltzmann's weights. Their kT is set to two fifths of the phonons' energy, so that a parabolic band's current would be carried at that energy.", "For the coupling and the range of masses, a band is taken as a parabola in each direction, which understates α and the polaron's mass where it flattens further out. Where it doesn't reach the phonons' energy, the parabola is fitted where it comes nearest to that, and is rough. In the coupling, a split-off band counts by its Boltzmann factor at 300 K, or is left out if it's over 0.04 eV away and flat in some direction. A polaron's mass is the conductivity mass times the factor that Feynman's whole solution gives for the ellipsoid that best fits its band."]}, "run_times": {"this_property": ["r²SCAN DFPT Γ-point phonons, permittivity and Born charges with their ground state (20 atoms, 36 k-points, further k-points of its own for the field's response): 2.7 min on 16 vCPUs (Intel Xeon).", "r²SCAN DFPT Γ-point phonons with their ground state (20 atoms, 120 k-points): 5.7 min on 16 vCPUs (Intel Xeon).", "r²SCAN single point with band energies, 2 runs (20 atoms, 24 k-points): 19 s (bands at 105 k-points) and 44 s (bands at 197 k-points) on 16 vCPUs.", "r²SCAN single point with band energies (20 atoms, 24 k-points, bands at 1 k-point): 17 s on 4 vCPUs (Intel Xeon).", "Together these used 2.5 vCPU-hours."]}}